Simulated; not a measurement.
{"formula": "MgRuSn4", "space_group": "I4/mcm", "property": "electric field gradients and quadrupole couplings", "method": {"name": "r²SCAN", "program": "dft", "known_error": "In our tests on 74 crystals, 83 quadrupole couplings of various elements lay typically 10% from the measured ones, and within 25% four times in five, though small ones can be far off."}, "notes": ["The gradients are for atoms at rest. Vzz is the tensor's principal value of largest size. A coupling is the size of eQVzz/h, for the isotope's tabulated quadrupole moment Q (Stone, IAEA, INDC(NDS)-0833, 2021).", "Spin–orbit coupling is left out, which can move the gradients at and beside Sn. In our tests it moved some heavy elements' by next to nothing, and Bi's in Bi₂Se₃ by over half."], "caution": "Some of these results are doubtful; see the notes after them.", "values": {"sites": {"Mg": {"Vzz_1e21_V_per_m2": -2.31, "asymmetry": 0.0, "Vzz_axis": "along c (towards a neighbouring Ru)", "isotope": "25Mg", "quadrupole_coupling_size_MHz": 11.1, "highest_NQR_line_MHz": 3.33}, "Ru": {"Vzz_1e21_V_per_m2": -0.72, "asymmetry": 0.0, "isotope": "101Ru", "quadrupole_coupling_size_MHz": 8.02, "highest_NQR_line_MHz": 2.41}, "Sn": {"Vzz_1e21_V_per_m2": -8.94, "asymmetry": 0.7}}}, "structure": {"cell": {"a": 6.779, "c": 11.3}, "sites": [["Mg", "4c", 0, 0, 0], ["Ru", "4a", 0, 0, 0.25], ["Sn", "16l", 0.1546, 0.6546, 0.1398]], "relaxed_in": "r²SCAN", "starting_structure": "a measured one from the Crystallography Open Database"}, "ground_state": {"method": "r²SCAN", "program": "dft", "energy_above_hull_meV_per_atom": 0, "magnetic_order": "none"}, "notes_on_the_results": {"notes": ["At Ru and Sn, a coarser mesh of k-points may change the gradient by up to a quarter, or by 0.04 × 10²¹ V/m² where it is small."]}, "run_times": {"this_property": ["r²SCAN single point with electric field gradients (12 atoms, 800 k-points): 7 s on 16 vCPUs (AMD EPYC).", "r²SCAN single point with electric field gradients (12 atoms, 432 k-points): 12 s on 4 vCPUs (AMD EPYC).", "Together these used 2.7 vCPU-minutes."]}}